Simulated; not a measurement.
{"formula": "Na3Li2AlSi2O8", "space_group": "Cmce", "property": "relaxed structure and formation energy", "method": {"name": "r²SCAN", "program": "dft", "known_error": "On oxides and halides in our tests, it missed measured formation enthalpies by 0.07 eV per atom and volumes by 1% on average. Its competing phases and elements may have used any of our builds. Put on one zero, their energies agreed within 0.13 meV per atom in nine of ten, but about one magnetic run in fifty ended in another state."}, "notes": ["A learned potential took the relaxation's first steps, and DFT finished it. No distortion of lower symmetry was looked for, except any that an order of spins or orbitals brings, so the crystal may be unstable against one.", "The hull is built from a list of measured and predicted phases of these elements, in the same method. Most of those were relaxed by a learned potential and then loosely by DFT, which in a few left the potential's cell as it was.", "A label such as Na1 counts that element's sites, in the structure's order.", "Our list of phases has no other structure of this formula, so none was compared.", "The gap in r²SCAN is typically 20 to 30% too narrow, by our tests."], "values": {"formation_energy_eV_per_atom": -2.691, "energy_above_hull_meV_per_atom": 4, "cohesive_energy_eV_per_atom": 5.32, "band_gap_eV": 4.91, "gap_is_direct": true, "least_direct_gap_eV": 4.91, "density_g_per_cm3": 2.68, "volume_Å3_per_atom": 11.37, "magnetic_order": "none", "dimensions_of_bonding": 3, "is_polar": false, "nearest_neighbours_Å": {"Si–O": 1.59, "Al–O": 1.74, "Li–O": 1.89, "Na–O": 2.21}, "neighbours": {"Na1": "6 O (2 at 2.23, 2 at 2.35 and 2 at 2.63 Å)", "Na2": "6 O (2 at 2.35, 2 at 2.39 and 2 at 2.85 Å) and 1 Si at 2.83 Å", "Na3": "6 O at 2.21 to 2.77 Å and 4 Li (2 at 2.76 and 2 at 2.80 Å) [1 more O at 3.16 Å]", "Li": "4 O at 1.89 to 2.10 Å [LiO₄, with angles of 97 to 130°]", "Al": "4 O (2 at 1.74 and 2 at 1.76 Å) [AlO₄ tetrahedron, angles 102 to 113°]", "Si1 and Si2": "4 O at 1.59 to 1.67 Å [SiO₄ tetrahedron, angles 105 to 119°]", "O1": "1 Si at 1.62 Å, 2 Li at 2.10 Å and 3 Na (1 at 2.25 and 2 at 2.63 Å)", "O2": "1 Si at 1.59 Å, 2 Li at 1.89 Å and 1 Na at 2.21 Å", "O3": "1 Si at 1.67 Å, 1 Al at 1.74 Å (Si–O–Al 131°) and 3 Na (1 at 2.23, 1 at 2.77 and 1 at 2.85 Å)", "O4": "1 Si at 1.62 Å, 2 Li at 1.99 and 2.07 Å and 2 Na at 2.35 and 2.48 Å", "O5": "1 Si at 1.66 Å, 1 Al at 1.76 Å (Si–O–Al 132°) and 2 Na at 2.35 and 2.39 Å"}, "shortest_distances_of_other_pairs_Å": {"Li–Li": 2.64, "Na–Al": 3.03, "Al–Si": 3.1, "Li–Si": 3.14, "Na–Na": 3.15, "Li–Al": 3.9}, "lowest_mixture_of_other_formulas": [{"formula": "Na2SiO3", "space_group": "Cmc2_1", "share_of_atoms": 0.562, "formation_energy_eV_per_atom": -2.555, "structure_is_from": "the Materials Project"}, {"formula": "Li3AlSiO5", "space_group": "Pna2_1", "share_of_atoms": 0.312, "formation_energy_eV_per_atom": -2.837, "structure_is_from": "the Materials Project"}, {"formula": "LiAlO2", "space_group": "R-3m", "share_of_atoms": 0.125, "formation_energy_eV_per_atom": -2.968, "structure_is_from": "the Materials Project"}], "energy_above_that_mixture_meV_per_atom": 4}, "measured": ["Measured: density 2.666 g/cm³ (orthorhombic, powder, X-ray density)."], "structure": {"cell": {"a": 14.016, "b": 14.638, "c": 7.096}, "sites": [["Na", "8d", 0.1211, 0, 0], ["Na", "8e", 0.25, 0.1511, 0.25], ["Na", "8f", 0, 0.135, 0.7508], ["Li", "16g", 0.0942, 0.2418, 0.0128], ["Al", "8d", 0.337, 0, 0], ["Si", "8e", 0.25, 0.3446, 0.25], ["Si", "8f", 0, 0.0978, 0.2837], ["O", "8f", 0, 0.133, 0.0678], ["O", "8f", 0, 0.1713, 0.4488], ["O", "16g", 0.0943, 0.029, 0.3046], ["O", "16g", 0.1547, 0.2171, 0.7647], ["O", "16g", 0.2422, 0.0886, 0.561]], "relaxed_in": "r²SCAN", "before_relaxation": {"source": "a calculated one from the Materials Project", "space_group": "Cmce", "cell": {"a": 14.254, "b": 14.88, "c": 7.154}, "sites": [["Na", "8d", 0.1227, 0, 0], ["Na", "8e", 0.25, 0.1523, 0.25], ["Na", "8f", 0, 0.1342, 0.7521], ["Li", "16g", 0.0944, 0.2426, 0.0141], ["Al", "8d", 0.3381, 0, 0], ["Si", "8e", 0.25, 0.3455, 0.25], ["Si", "8f", 0, 0.0981, 0.2847], ["O", "8f", 0, 0.134, 0.0692], ["O", "8f", 0, 0.1712, 0.4501], ["O", "16g", 0.0936, 0.0294, 0.3048], ["O", "16g", 0.1553, 0.2159, 0.7672], ["O", "16g", 0.2408, 0.0879, 0.561]]}}, "notes_on_the_results": {"notes": ["Through its 6 O, Na1 shares edges with 5 Na, 1 Al and 2 Si, and corners with 4 Li, 2 Al and 2 Si. Through its 6 O, Na2 shares edges with 2 Na, 2 Al and 1 Si, and corners with 4 Na (Na–O–Na 153°), 4 Li and 4 Si. Through its 6 O, Na3 shares edges with 2 Na, 4 Li and 1 Si, and corners with 4 Na (Na–O–Na 153°), 2 Al and 4 Si. Through its 4 O, Li shares edges with 2 Na and 1 Li, and corners with 4 Na, 2 Li (Li–O–Li 123°) and 4 Si. Through its 4 O, Al shares edges with 3 Na, and corners with 4 Na and 4 Si. Through its 4 O, Si1 shares an edge with 1 Na, and corners with 6 Na, 4 Li and 2 Al. Through its 4 O, Si2 shares edges with 3 Na, and corners with 4 Na, 4 Li and 2 Al.", "The formation energy is relative to bcc Na, bcc Li, fcc Al, diamond Si and O₂ molecules.", "The relaxed crystal is itself among the listed phases, one from the Materials Project, and the Materials Project or the COD lists a sample in its space group.", "No moments survive from a start with parallel spins.", "The band gap is direct, at Γ."]}, "run_times": {"relaxation_and_ground_state": ["The learned potential PET-MAD, first guess at the structure, which DFT may not use (64 atoms): 17 s on 4 vCPUs (Intel Xeon).", "r²SCAN single point, 2 runs (64 atoms): 12 s (54 k-points) and 21 s (16 k-points, spin-polarised) on 16 vCPUs (AMD EPYC).", "r²SCAN relaxation (64 atoms, 16 k-points, 5 steps): 15 s on 16 vCPUs (AMD EPYC).", "r²SCAN single point with band energies, 2 runs (64 atoms, 16 k-points): 16 s (bands at 12 k-points) and 24 s (bands at 40 k-points) on 16 vCPUs (AMD EPYC).", "Together these used 25 vCPU-minutes."]}}